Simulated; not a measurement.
{"formula": "Ni3In2Sn", "space_group": "P6/mmm", "property": "electron–phonon coupling and superconductivity", "method": {"name": "Harmonic phonons and their coupling to the electrons by linear response in r²SCAN, without spin–orbit coupling, and then the isotropic Eliashberg equations, with an assumed μ* of 0.13, the conventional value (arXiv:cond-mat/9604124), which we take at the phonons' root mean square energy", "program": "dft", "known_error": "In our tests on 39 superconductors it gave 0.3 to 5.5 times the measured transition temperature, and typically 1.3 times, on 20 its λ was typically 1.5 times the value inferred from experiment, and a few metals that hardly superconduct, or don't, got transitions of up to 12 K."}, "notes": ["The mesh of phonons stands for a supercell 13 Å wide. The electrons' smearing of 0.4 eV, with which the phonons were calculated, can hide a weak charge-density wave. For the sums over the Fermi surface, the phonons and their coupling were interpolated onto a much denser mesh.", "A transition temperature of zero means that none was found down to 0.1 K."], "caution": "Some of these results are doubtful; see the notes after them.", "structure": {"cell": {"a": 5.173, "c": 4.394}, "sites": [["Ni", "3f", 0.5, 0, 0], ["In", "2d", "1/3", "2/3", 0.5], ["Sn", "1a", 0, 0, 0]], "relaxed_in": "r²SCAN", "starting_structure": "a calculated one, made by putting other elements into a structure from the Materials Project or the Crystallography Open Database and relaxing it with the learned potential PET-OMat"}, "values": {"electron_phonon_coupling_lambda": 0.21, "lambda_by_the_element_that_moves": {"Ni": 0.1, "In": 0.07, "Sn": 0.04}, "three_lowest_branches_share_of_lambda_percent": 23, "most_strongly_coupled_share_of_the_zone_that_gives_half_of_lambda_percent": 42, "superconducting_temperature_K": 0.0, "superconducting_temperature_at_other_mu_star_K": {"0.10": 0, "0.16": 0}, "superconducting_temperature_anisotropic_K": 0.0, "sommerfeld_coefficient_with_phonon_enhancement_mJ_per_K2_per_mol_of_formula_units": 11, "states_of_both_spins_at_fermi_level_per_eV_per_atom": 0.64, "plasma_energy_eV": 5.1, "root_mean_square_fermi_speed_1e6_m_per_s": 0.51, "coupling_weighted_logarithmic_mean_phonon_energy_meV": 15, "coupling_weighted_root_mean_square_phonon_energy_meV": 18, "lambda_times_mean_square_phonon_energy_meV2": 70, "phonon_energy_below_which_half_of_lambda_lies_meV": 17, "highest_phonon_energy_meV": 33}, "ground_state": {"method": "r²SCAN", "program": "dft", "energy_above_hull_meV_per_atom": 21, "magnetic_order": "none"}, "notes_on_the_results": {"notes": ["The density of states is averaged over much less than 0.1 eV, and a mean over that range differs from it.", "With an eighth of the points on the mesh for the Fermi surface, λ comes out within 1%. The full mesh's density of states is within 3% of the converged one. The phonons' own mesh wasn't refined. The phonons were calculated directly at none of the wavevectors that would double the primitive cell, so an instability there could be missed.", "The Fermi level lies on a narrow peak, where the density of states is 27% above its mean over about 0.2 eV either way. The smeared phonons don't feel that peak, and scattering would wash it out, so λ may be too high.", "The remaining notes are on the crystal's structure and ground state.", "Another structure of this formula, one from our own calculations in space group Pmma, lies 21 meV per atom below the crystal."]}, "run_times": {"this_property": ["r²SCAN single point, 2 runs (6 atoms): 7 s (150 k-points) and 13 s (1,100 k-points) on 4 vCPUs (Intel Xeon).", "r²SCAN relaxation (6 atoms, 441 k-points, 2 steps): 12 s on 4 vCPUs (Intel Xeon).", "r²SCAN DFPT electron–phonon coupling with its ground state, Boltzmann resistivity and Eliashberg equations (6 atoms, 9×9×9 k-mesh, 3×3×3 q-mesh, 20×20×20 fine k- and q-mesh): 6.3 min on 60 vCPUs (Intel Xeon).", "Together these used 6.4 vCPU-hours."]}}